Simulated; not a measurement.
{"formula": "GdMo16O44", "space_group": "P1", "property": "effective masses", "method": {"name": "r²SCAN+U without spin–orbit coupling or phonons, as the bare bands' conductivity masses, averaged over each edge's carriers at 300 K", "program": "The DFT code and BoltzTraP2 26.3.1", "known_error": "We have no test on magnets, whose masses depend strongly on the functional and the U."}, "notes": ["A carrier's mass is the harmonic mean over directions.", "The distance to the next band is the least at one k-point, among the states within 0.1 eV of the edge.", "A density-of-states mass is that of one band with both spins which would hold as many carriers.", "Spin–orbit coupling on its heavy atoms can change the masses markedly.", "The moments are held in their order, which a real crystal may have lost at 300 K. Another order, even of nearly the same energy, can halve or double a heavy mass.", "Values are capped at 50 mₑ. A heavier mass is only rough, and the interpolation's noise can make it far too light.", "These masses can depend strongly on the U, and with the same U two codes differed by a quarter in one of our tests. Real carriers in such a crystal may hop as small polarons, which are left out.", "Coordinates of k are in the reciprocal axes of the conventional cell.", "The remaining notes are on the crystal's structure and ground state.", "The gap in r²SCAN+U may be too narrow, but a U on Mo or W can also open a gap in a crystal that is really a metal.", "r²SCAN+U can choose the wrong magnetic order, or give one to a crystal that really has none.", "With a U, an order of the d orbitals can distort a crystal far more than it really does."], "caution": "Some of these results are doubtful; see the notes after them.", "structure": {"cell": {"a": 10.869, "b": 10.948, "c": 11.119, "alpha": 90.39, "beta": 118.63, "gamma": 119.74}, "sites": [["Gd", "1a", 0, 0, 0], ["Mo", "1a", 0.19, 0.3315, 0.6195], ["Mo", "1a", 0.2328, 0.5767, 0.387], ["Mo", "1a", 0.2477, 0.6239, 0.859], ["Mo", "1a", 0.2663, 0.8304, 0.1475], ["Mo", "1a", 0.2776, 0.8632, 0.6227], ["Mo", "1a", 0.2928, 0.129, 0.8618], ["Mo", "1a", 0.3003, 0.1479, 0.4406], ["Mo", "1a", 0.3133, 0.4376, 0.1442], ["Mo", "1a", 0.6854, 0.5577, 0.8537], ["Mo", "1a", 0.7017, 0.8483, 0.5596], ["Mo", "1a", 0.7131, 0.1258, 0.3746], ["Mo", "1a", 0.7131, 0.8744, 0.1362], ["Mo", "1a", 0.7319, 0.1666, 0.8489], ["Mo", "1a", 0.7588, 0.3736, 0.1448], ["Mo", "1a", 0.7712, 0.4246, 0.6111], ["Mo", "1a", 0.8056, 0.6671, 0.3724], ["O", "1a", 0.009, 0.4829, 0.2572], ["O", "1a", 0.0445, 0.7771, 0.498], ["O", "1a", 0.086, 0.8316, 0.0824], ["O", "1a", 0.1709, 0.086, 0.2523], ["O", "1a", 0.1766, 0.007, 0.9235], ["O", "1a", 0.1868, 0.2091, 0.7566], ["O", "1a", 0.2027, 0.1879, 0.5095], ["O", "1a", 0.2263, 0.4589, 0.497], ["O", "1a", 0.2258, 0.4776, 0.7425], ["O", "1a", 0.2297, 0.4977, 0.9966], ["O", "1a", 0.2414, 0.4468, 0.2562], ["O", "1a", 0.2459, 0.2556, 0.0799], ["O", "1a", 0.2634, 0.7197, 0.4985], ["O", "1a", 0.2672, 0.765, 0.0021], ["O", "1a", 0.2709, 0.7537, 0.7485], ["O", "1a", 0.2735, 0.7131, 0.2566], ["O", "1a", 0.3097, 0.0293, 0.7517], ["O", "1a", 0.3223, 0.0064, 0.5012], ["O", "1a", 0.4511, 0.0148, 0.2515], ["O", "1a", 0.4591, 0.4364, 0.7483], ["O", "1a", 0.4956, 0.6877, 0.4962], ["O", "1a", 0.502, 0.2709, 0.009], ["O", "1a", 0.5023, 0.3103, 0.5013], ["O", "1a", 0.5071, 0.7298, 0.9906], ["O", "1a", 0.5385, 0.5593, 0.2453], ["O", "1a", 0.5429, 0.9842, 0.743], ["O", "1a", 0.6852, 0.9938, 0.5049], ["O", "1a", 0.6881, 0.9674, 0.2446], ["O", "1a", 0.7246, 0.2861, 0.7438], ["O", "1a", 0.7358, 0.2503, 0.2462], ["O", "1a", 0.7359, 0.2776, 0.5015], ["O", "1a", 0.7389, 0.2331, 0.9996], ["O", "1a", 0.7524, 0.7387, 0.9195], ["O", "1a", 0.7589, 0.5533, 0.7426], ["O", "1a", 0.7668, 0.4933, 0.9993], ["O", "1a", 0.7737, 0.5392, 0.5012], ["O", "1a", 0.7779, 0.521, 0.2515], ["O", "1a", 0.7964, 0.8094, 0.4871], ["O", "1a", 0.8252, 0.8007, 0.2426], ["O", "1a", 0.8281, 0.9979, 0.0728], ["O", "1a", 0.8313, 0.9052, 0.7473], ["O", "1a", 0.9092, 0.1619, 0.9057], ["O", "1a", 0.9669, 0.2264, 0.5003], ["O", "1a", 0.9909, 0.5164, 0.741]], "relaxed_in": "r²SCAN+U (U = 2.7 eV on Mo)", "starting_structure": "a calculated one from the Open Quantum Materials Database"}, "values": {"electron_mass_mₑ": 1.9, "electron_masses_by_direction_mₑ": {"along [110]": 0.83, "along [101]": 2.7, "at 2° from [011]": "over 50"}, "electron_density_of_states_mass_mₑ": 2.3, "effective_density_of_conduction_states_at_300_K_per_cm3": 8.7e+19, "conduction_bottom_at": "zone-boundary point k = (0.5, 0, −0.5)", "distance_to_the_next_conduction_band_of_its_spin_eV": 0.09, "distance_to_the_conduction_bottom_of_the_other_spin_eV": 0.07, "hole_mass_mₑ": 2.2, "hole_masses_by_direction_mₑ": {"along [101]": 0.73, "at 3° from the normal to the ac plane": "over 50", "at 4° from [10−1]": "over 50"}, "hole_density_of_states_mass_mₑ": 3.7, "effective_density_of_valence_states_at_300_K_per_cm3": 1.8e+20, "valence_top_at": "zone-boundary point k = (−0.5, 0.5, 0.5)", "distance_to_the_next_valence_band_of_its_spin_eV": 0.4, "distance_to_the_valence_top_of_the_other_spin_eV": 0.56}, "ground_state": {"method": "r²SCAN+U", "program": "dft", "energy_above_hull_meV_per_atom": 2, "magnetic_order": "ferrimagnetic"}, "notes_on_the_results": {"notes": ["Electrons, whose edge lies at the zone-boundary point k = (0.5, 0, −0.5): 0.83 mₑ along [110], 2.67 along [101] and 130 at 2° from [011], with a harmonic mean of 1.90. Their density-of-states mass, that of one band with both spins which would hold as many carriers as all their valleys do, is 2.29 mₑ. At the edge's own wavevector, the next band of its spin lies 0.48 eV higher. Among the states within 0.1 eV of the edge, that vertical distance falls to about 0.09 eV. The other spin's edge lies about 0.07 eV higher.", "Holes, whose edge lies at the zone-boundary point k = (−0.5, 0.5, 0.5): 0.73 mₑ along [101], 310 at 3° from the normal to the ac plane and 610 at 4° from [10−1], with a harmonic mean of 2.17. Their density-of-states mass, that of one band with both spins which would hold as many carriers as all their valleys do, is 3.71 mₑ. At the edge's own wavevector, the next band of its spin lies 0.50 eV lower. Among the states within 0.1 eV of the edge, that vertical distance falls to about 0.40 eV. The other spin's edge lies about 0.56 eV lower.", "HSE06 puts the conduction bottom at zone-boundary point k = (−0.5, 0.5, 0.5), so the electrons' masses may differ from these.", "The remaining notes are on the crystal's structure and ground state.", "The crystal's relaxation began in space group R-3 with 61 atoms in the primitive cell, and didn't keep that symmetry.", "Against the structure on which the magnetic orders were first compared, the lowest one's relaxation shifts atoms by up to 0.10 Å."]}, "run_times": {"this_property": ["r²SCAN+U single point with band energies, 9 runs (61 atoms, 48 k-points, spin-polarised): from 3.6 min (bands at 36 k-points) to 10 min (bands at 160 k-points) on 16 vCPUs (AMD EPYC), summing to 72 min.", "BoltzTraP2, band interpolation and Boltzmann transport (61 atoms, 8 bands, 532 irreducible k-points): 5 s on 4 vCPUs (AMD EPYC).", "Together these used 19 vCPU-hours."]}}